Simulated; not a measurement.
{"formula": "Sc6RhO12", "space_group": "R-3", "property": "band gap and magnetic moments under pressure", "method": {"name": "r²SCAN, from cells of slightly less and more volume with the shape and atoms relaxed, at 0 K", "program": "dft", "known_error": "In our tests of r²SCAN on nine mostly stiff crystals without moments, the gap's dE/d ln V was on average 1.0 eV from the measured one and its dE/dP 7 meV per GPa, though a soft crystal's error per GPa can be many times that, and those tests say nothing of a magnet's slopes."}, "notes": ["The remaining notes are on the crystal's structure and ground state.", "r²SCAN can choose the wrong magnetic order, or give one to a crystal that really has none."], "caution": "Some of these results are doubtful; see the notes after them.", "structure": {"cell": {"a": 9.207, "c": 8.731}, "sites": [["Sc", "18f", 0.0357, 0.2512, 0.6404], ["Rh", "3a", 0, 0, 0], ["O", "18f", 0.026, 0.218, 0.3956], ["O", "18f", 0.029, 0.1891, 0.8816]], "relaxed_in": "r²SCAN", "starting_structure": "a calculated one from the Alexandria database"}, "values": {"gap_slope_with_pressure_meV_per_GPa": 4.0, "gap_slope_with_log_volume_eV": -0.69, "least_direct_gap_slope_with_log_volume_eV": null, "log_moment_slope_with_log_volume": 0.22, "hydrostatic_bulk_modulus_GPa": 174}, "ground_state": {"method": "r²SCAN", "program": "dft", "energy_above_hull_meV_per_atom": 68, "band_gap_eV": 0.68, "magnetic_order": "antiferromagnetic"}, "notes_on_the_results": {"notes": ["With 2% less and more volume (steps of 0.02 in ln V), and the shape and atoms relaxed, in the same magnetic order, the pressure changes by +3.63 and −3.32 GPa, which is a bulk modulus of 174 GPa. Each 1% of volume changes a by 0.34% and c by 0.31%.", "The r²SCAN gap changes by +15 meV when squeezed and by −13 meV when stretched, so dE/d ln V is −0.69 eV and dE/dP is 4.0 meV per GPa.", "The least direct gap changes by −11 meV when squeezed and by −15 meV when stretched. Those make no single slope. The squeezed side alone gives a dE/d ln V of 0.55 eV and the stretched side −0.76, and neither counts as a result.", "The integral of the spin density's size, which is 0.16 μB per atom, changes by −0.43% when squeezed and by +0.44% when stretched, so d ln m/d ln V is 0.22.", "A slope of under 1 eV in the volume is within the method's error, so even its sign is unsure.", "The remaining notes are on the crystal's structure and ground state.", "Without a U, the gap in r²SCAN of a compound with moments on an open d shell can be several times too narrow.", "The ground state leaves out spin–orbit coupling, which is strong on Rh, and can change or remove the moments, and with them the order and any gap."]}, "run_times": {"this_property": ["r²SCAN relaxation in a fixed cell, 9 runs (38 atoms, 108 k-points, spin-polarised): from 93 s (3 steps) to 2.9 min (5 steps) on 16 vCPUs, summing to 21 min.", "r²SCAN single point with band energies, 3 runs (38 atoms, 108 k-points, spin-polarised): from 59 s (bands at 61 k-points) to 66 s (bands at 50 k-points) on 16 vCPUs (AMD EPYC), summing to 3.2 min.", "Together these used 6.4 vCPU-hours."]}}